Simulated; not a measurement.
{"formula": "V2Mo3Al", "space_group": "C2/m", "property": "Bader charges", "method": {"name": "r²SCAN, with Bader's analysis of the density", "program": "our DFT code", "known_error": "In our tests on over 100 crystals, our DFT code's and VASP's mean charges of an element differed by 0.01 e in the median, and by about 0.3 e at most, in perchlorates, where our DFT code's match a calculation with all the electrons."}, "notes": ["Sites are numbered by element in the order of the structure's list, and are given only where an element's atoms differ by 0.05 e or more.", "A Bader charge is not an oxidation state: in a salt it's usually smaller, and in an alloy it also counts how the atoms share the space.", "Our own script averages the atoms' charges, and gives any maximum of the density on a bond between two like atoms of a non-metal or metalloid to those atoms.", "Electrons between the atoms, as in an electride, count as an atom's unless the density has a maximum there."], "structure": {"cell": {"a": 12.998, "b": 4.389, "c": 7.511, "beta": 124.53}, "sites": [["V", "4i", 0.0368, 0, 0.2089], ["V", "4i", 0.2875, 0, 0.4436], ["Mo", "4i", 0.1243, 0, 0.6205], ["Mo", "4i", 0.2083, 0, 0.038], ["Mo", "4i", 0.4623, 0, 0.2926], ["Al", "4i", 0.3737, 0, 0.863]], "relaxed_in": "r²SCAN", "starting_structure": "a calculated one from the Alexandria database"}, "values": {"mean_charges_e": {"V": 0.47, "Mo": -0.48, "Al": 0.48}, "charges_of_unlike_sites_e": {"Mo1": -0.45, "Mo2": -0.52, "Mo3": -0.46}, "mean_basin_volumes_Å3": {"V": 12.1, "Mo": 17.4, "Al": 11.8}}, "ground_state": {"method": "r²SCAN", "program": "our DFT code", "energy_above_hull_meV_per_atom": 85, "magnetic_order": "none"}, "run_times": {"this_property": ["Our DFT code, r²SCAN single point with Bader charges (12 atoms, 540 k-points): 30 s on 16 vCPUs (Intel Xeon)."]}}